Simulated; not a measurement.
{"step": "RuF2* → RuF* + F*", "face": "RuAl(100)", "about": "Part of a network of reactions for the thermal atomic layer deposition of RuAl on itself. The slab was cut from the crystal at rev-vdW-DF2's lattice (a = 2.993 Å), and is 8.8 Å thick, with its lowest 57% of atoms held and Al outermost. In rev-vdW-DF2 it had the lowest surface energy of 8 endings of 5 low-index faces that aren't polar, each in its smallest cell, at chemical potentials midway between those of the film's equilibria with its two neighbouring solids. In rev-vdW-DF2's tests of this slab with Cl, CO and an adatom, a finer k-mesh than the energies' moved an energy of adsorption by up to 0.02 eV (0.9%), a wider cell (where the site was the same) by 0.02 eV (0.9%), and more held layers by 0.02 eV (1.2%), where the percentages are of those energies' mean size.", "method": "Plane-wave PAW DFT in our DFT code. rev-vdW-DF2 made the structures and vibrations, from starts that learned potentials proposed, and r²SCAN+rVV10, optB88-vdW and RPBE are single points on those structures. optB88-vdW is close kin to rev-vdW-DF2, so their agreement shows little, and RPBE has no dispersion, so it binds large fragments too weakly. A star marks what is adsorbed. Each fragment is alone in its cell on a clean face, where a film that grows is crowded and rough. Energies are electronic, with no zero-point energy unless they say so. The slab is Al48Ru36, with its lowest 48 atoms held, in a cell of 1.07 nm² by 25 Å, with a dipole correction. Its k-mesh is 2×2 shifted for structures and 3×3 for energies, which are extrapolated from a Gaussian smearing of 0.2 eV. Each energy had a search for lower electronic states. rev-vdW-DF2's also tested for a magnet, and the other methods have spin only where it found one. Wavenumbers are with the slab held still, so by the reduced mass the stretch of a bond to one of its atoms is too low, by up to about half where that atom is much the lighter. Reactants and products are each at their lowest found, and apart, from runs that aren't among those timed here. Atoms count as bonded within 1.22 times the sum of their covalent radii plus 0.1 Å, and hollows of different stacking aren't told apart.", "search": "The learned potential PET-MAD began 18 scans and 40 guesses with the bonds half made, and refined the lowest, which it also tried at 24 other places. Another learned potential climbed from 32 copies of the lowest tops. DFT tried 1 of the lowest paths, and a lower one may exist. Moves between sites and conformers are taken to be faster than the step. One calculator jumped between all these structures, which is the likely cause of any warning on its trajectory's energy.", "known_errors": ["Against 15 barriers of small molecules on Ru, Rh, Ir and NiAl, derived from measurements (three are those of functionals that match molecular beams, one of them RPBE), the mean absolute error was 0.41 eV (46% of the mean size) in rev-vdW-DF2, 0.50 (55%) in r²SCAN+rVV10, 0.35 (39%) in optB88-vdW and 0.16 (18%) in RPBE. On average rev-vdW-DF2 put the 7 from the gas 0.56 eV (77%) too low, the 5 splittings on the surface 0.29 eV (31%) too low and the 3 recombinations 0.28 eV (22%) too high. In rev-vdW-DF2, 29 differences between them of over 0.2 eV (0.87 on average) were 58% off, and 86% had the right sign. So rev-vdW-DF2 missed our pass mark (0.2 eV and 25%, with differences under 50% off and 85% right in sign). RPBE met it. Trends between faces are barely tested. No measured case had a halogen, a precursor or a large ligand, or was on Mo or a silicide.", "In all 26 whole reactions that were checked against tabulated enthalpies (of metal halides, carbonyls and RuO₄), all four methods put the way from the gaseous precursor to the film too far uphill, by a mean 1.6 to 1.9 eV a molecule (47% to 57% of the mean size). Their spread doesn't show this error, and how it's shared among the steps is unknown.", "A random 162 steps were searched again on PET-MAD alone, about three times as hard and from another seed. In rev-vdW-DF2 its top was over 0.1 eV lower (about 14% of a typical barrier) in 24, and that much higher in 11. Only 10 of the lower ones were converged saddles that lead to the products, and those were at most 0.5 eV lower.", "As a test of the program alone, VASP made r²SCAN+rVV10 single points on the same structures for 1099 steps of smaller fragments without spin. Its barriers differed from our DFT code's by a mean 0.004 eV (0.6% of their mean size), and by at most 0.03."], "outcome": "The top is a saddle that was converged on DFT's forces, with a negative curvature along its mode. DFT relaxations from its two sides gave the structures before and after it. Those could stop at 0.05 eV/Å, so either may be a shelf and no true minimum. The Ru–F distance is already 2.50 Å in the minimum before this saddle, which is past what counts as a bond. ", "top_above_the_reactants_eV": {"r²SCAN+rVV10": 0.26, "optB88-vdW": 0.17, "RPBE": 0.09}, "reaction_energy_eV": {"rev-vdW-DF2": -0.41, "r²SCAN+rVV10": -0.04, "optB88-vdW": -0.4, "RPBE": -0.69, "range": "0.65 eV, 169% of their mean size (0.37 eV without RPBE)", "signs": "agree"}, "rates": {"about": "By transition-state theory, at kT/h over the highest in free energy of the top and the two sides, with no tunnelling, diffusion or count of equivalent paths. Where two fragments meet, a constant is per site, and is to be multiplied by both coverages. The adsorbate's atoms vibrate harmonically on a rigid slab, with imaginary modes and those under 50 cm⁻¹ raised to that, which understates the entropy of what is loosely bound.", "°C": [200, 300, 400], "forward": {"rev-vdW-DF2_zero_point_change_to_the_top_eV": -0.03, "rev-vdW-DF2_prefactor_over_the_top_at_300_°C_per_s": "1.2e+13", "log10_rate_constant_per_s": {"rev-vdW-DF2": [11.2, 11.6, 11.8], "r²SCAN+rVV10": [10.6, 11.1, 11.4], "optB88-vdW": [11.6, 11.9, 12.1], "RPBE": [12.4, 12.6, 12.7], "range": [1.8, 1.5, 1.3], "range_without_RPBE": [1.0, 0.8, 0.7]}}, "backward": {"rev-vdW-DF2_zero_point_change_to_the_top_eV": -0.02, "rev-vdW-DF2_prefactor_over_the_top_at_300_°C_per_s": "2.0e+12", "log10_rate_constant_per_s": {"rev-vdW-DF2": [6.0, 7.1, 7.9], "r²SCAN+rVV10": [9.3, 9.8, 10.2], "optB88-vdW": [6.3, 7.4, 8.1], "RPBE": [4.2, 5.6, 6.6], "range": [5.1, 4.2, 3.6], "range_without_RPBE": [3.3, 2.7, 2.3]}}}, "in_rev-vdW-DF2": {"apart": {"RuF2*": "Ru to 4 Al and 1 Ru; F to 1 Al (×2)", "RuF*": "Ru to 4 Al and 1 Ru", "F*": "F to 1 Al"}, "along_the_path": {"before": {"eV_against_the_top_on_the_structures_mesh": -0.18, "parting_Ru1–F3_Å": 2.5, "bonded": "Ru to 4 Al and 1 Ru; F to 1 Al (×2)"}, "top": {"eV_against_the_top_on_the_structures_mesh": 0.0, "parting_Ru1–F3_Å": 3.27, "bonded": "Ru to 4 Al and 1 Ru; F to 1 Al (×2)"}, "after": {"eV_against_the_top_on_the_structures_mesh": -0.58, "parting_Ru1–F3_Å": 4.85, "bonded": "Ru to 4 Al and 1 Ru; F to 1 Al (×2)"}}, "at_the_top": {"bonds_to_the_slab_Å": {"Ru1–Al(s)": [2.39, 2.42, 2.61, 2.63], "Ru1–Ru(s)": [2.51], "F2–Al(s)": [1.75], "F3–Al(s)": [1.77]}, "bader_charge_e": -3.15, "bader_charges_e": {"Ru1": -1.34, "F2": -0.89, "F3": -0.92}, "work_function_eV": {"clean": 3.36, "with_it": 4.19}, "d_band_centre_of_the_bonded_atoms_when_clean_eV": -1.24, "moment_of_the_cell_μB": 1.3, "largest_move_of_a_slab_atom_Å": 0.33, "wavenumbers_cm-1": "95i 105 108 110 125 136 178 461 489", "structure_Å": "Ru1 0.00 0.00 1.37; F2 -2.42 -0.39 2.02; F3 -1.38 2.94 1.78; Ru(s) -0.19 0.12 -1.13; Al(s) -2.36 -0.34 0.27; Al(s) -0.67 2.28 0.30; Al(s) 2.02 0.54 0.21; Al(s) 0.26 -2.07 0.14"}}, "notes": ["The top's structure and vibrations were found without spin. Its single point has spin, which lowers it by 0.02 eV in rev-vdW-DF2."], "run_times": ["a search for a fragment's poses with the learned potential PET-MAD (87 atoms): 315 s on 16 vCPUs (AMD EPYC).", "a search for a step's saddles with the learned potential PET-MAD (87 atoms): 1,047 s on 16 vCPUs (Intel Xeon).", "rev-vdW-DF2 search for a saddle and its ends in our DFT code, with the learned potential PET-MAD choosing the steps, 4 runs (87 atoms): 234 to 1,066 s each on 16 vCPUs (AMD EPYC, Intel Xeon).", "rev-vdW-DF2 relaxation of a slab in our DFT code (84 atoms): 28 s on 16 vCPUs (AMD EPYC).", "rev-vdW-DF2 single point on a slab in our DFT code, with a search for lower electronic states, 3 runs (84 to 87 atoms): 19 to 416 s each on 16 vCPUs (AMD EPYC).", "r²SCAN+rVV10 single point on a slab in our DFT code, with a search for lower electronic states, 2 runs (84 to 87 atoms): 89 to 350 s each on 16 vCPUs (AMD EPYC, Intel Xeon).", "optB88-vdW single point on a slab in our DFT code, with a search for lower electronic states, 2 runs (84 to 87 atoms): 42 to 160 s each on 16 vCPUs (AMD EPYC).", "RPBE single point on a slab in our DFT code, with a search for lower electronic states, 2 runs (84 to 87 atoms): 21 to 208 s each on 16 vCPUs (AMD EPYC, Intel Xeon).", "searches for saddles and their ends with a learned potential, and not DFT (87 atoms): 6 s on one shared H100.", "rev-vdW-DF2 force constants of an adsorbate by finite differences in our DFT code (87 atoms): 185 s on 16 vCPUs (AMD EPYC)."]}